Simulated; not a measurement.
{"subject": "A step of wet etching: the B–F bond of [B(OH)₃–F]⁻, attacked in water by water, helped by HF, with 3 further water molecules", "context": "The molecule can be a dissolved product of etching. The etchant is met in dilute HF. Clusters and etchants are crossed systematically, so this needn't be a workable etch, and one step's rate isn't a film's etch rate.", "cluster_smiles": "O[B-:1](O)(O)[F:2]", "etchant_smiles": "[OH2:3].F", "numbered_atoms": "1 is the centre, 2 leaves it, and 3 or an atom like it attacks. Protons on N, O, S and halogens are free to move, so the names are of the starting forms.", "total_charge": -1, "method": {"search": "A learned potential (OrbMol-v2), with a correction for the solvent that we fitted to DFT, searched at random for the complexes, intermediates and saddles, with protons passing directly or by way of the other molecules. It kept only paths on which the named etchant breaks the named bond, though a water may bind the centre too, and which leave the cluster's other bonds whole. So an attack by another of the molecules, on another bond or on a capping group may be faster. Most of that search ran on a quicker network that we taught to copy the potential, which then refined the lowest. All structures are closed shells, so no path by way of radicals, or of the solid's own electrons and holes, was searched.", "structures_and_vibrations": "B3LYP-D4 in PySCF, in a C-PCM continuum of water with SMD's radii (but at least 2 Å for metals), then converged the lowest candidates, followed each saddle downhill to both its ends by relaxations in short steps, and gave the vibrations, by differences of its forces. Its basis is def2-SVP on H to F, and def2-TZVP on heavier atoms without the main groups' f functions, with diffuse functions on N, chalcogens and halogens. Every structure, vibration and energy here is from DFT or beyond. ", "energies": "Final energies are single points by PySCF, in the def2-TZVPD basis with density fitting, in SMD's continuum of water at 25 °C, with SMD18's radii for Br and I and at least 2 Å for each metal. Elements past Kr have def2's scalar-relativistic core potentials, and there is no other relativity, no spin–orbit coupling and no counterpoise correction. The second continuum is C-PCM, with 1.2 times the van der Waals radii (1.32 Å for H, and at least 2.4 Å for metals) and no surface tensions. The values in a vacuum are on the same structures. There most ions with two or more negative charges don't bind their last electrons, which only the basis holds in. CCSD(T) is a composite estimate of its basis limit in a vacuum, with ωB97M-V's solvation energy added: Hartree–Fock in quadruple zeta, MP2's correlation extrapolated from triple and quadruple zeta (both by PySCF), and Psi4's DLPNO-CCSD(T) less its local MP2 in triple zeta, with its normal cut-offs, but for a tight one on pairs and looser ones on triples. The bases are jun-cc-pV(n+d)Z for H, B to F and Al to Cl, cc-pwCVnZ for the d block, and aug-cc-pwCVnZ less its highest diffuse shell for the heavier p block, with core potentials from Cu on. The d block's outer cores and the heavier p block's d shells are correlated, and other cores are frozen. On 14 small reactions of ours, the local approximation was 0.014 eV (0.6% of their mean size) from canonical CCSD(T) on average, and at most 0.04 eV (3%), and bound every complex a little too weakly. ωB97M-V was repeated in def2-QZVPPD, as a check of the basis. Psi4 repeated ωB97M-V as a second code, with PCMSolver's IEF-PCM on the same spheres, in the median of five tilings. It began from PySCF's orbitals in a small basis, and took from PySCF SMD's surface tensions and any core potentials' integrals.", "charges_and_bond_orders": "Charges, Wiberg's bond orders (both in intrinsic atomic orbitals) and frontier levels are ωB97M-V's in SMD. Atoms are numbered by their lines in that point's own structure, and angles are in degrees.", "free_energies": "A free energy adds to each method's energy the zero-point and thermal terms of a rigid rotor and harmonic oscillator, with Grimme's free-rotor entropy for soft modes, at 1 mol/L. Each state is the lowest arrangement that was found for it, with no symmetry number or entropy of conformers, so values are for one bond. Changes of conformer and of hydrogen bonds, the moves of protons away from an intermediate's centre or within the reactants' and products' complexes, and a metal's uptake of water are all taken to be fast.", "barriers_and_rates": "The barrier is the largest rise in free energy along the path, from the separate reactants, their complex, or any intermediate that is reached before that rise's top. B3LYP-D4, with estimated thermal terms, judges which minima off the path are so reached. But where such a minimum seemed deep enough to raise the barrier, and its way in lay within about 30 kJ/mol of that top, ωB97M-V at 25 °C settles it for all methods. Every method's barrier is along the path that is lowest by ωB97M-V, which needn't be its own lowest. Rates are Eyring's, with no tunnelling or recrossing. The continuum is that of pure water at 25 °C at every temperature, which is a rough stand-in for a hot or concentrated bath, and its own entropy is counted in the energy. Bringing molecules together costs a gas's entropy here, so a barrier from the separate reactants probably grows too fast with temperature, by roughly 15 kJ/mol in 100 K, and these rates give no reliable activation energy."}, "known_errors": "These calculations missed their check against measurements, in every method. On 31 measured rates of molecules in water, ωB97M-V's barriers are 13 kJ/mol (17%) off on average, which is over a hundredfold in rate. It orders 49 of 53 clearly different pairs of molecules' rates rightly, but its differences are about as far off as the measured ones are large. Against 19 etch rates of Si, Ge and their compounds, each taken as one site's barrier, it's 27 kJ/mol (30%) off, and orders only 16 of 21 clear pairs rightly, so it doesn't predict selectivities. Its 22 activation energies are 30 kJ/mol (51%) too low on average. No molecule tested an oxidation, fluoride's attack on Si, or any bond of Si or Ge but Si–O, and nothing tested HfO₂, ZrO₂, a low-k film or any III–V compound but AlN. For four reactions of fluoroborates, ωB97M-V's barriers are 16 kJ/mol (17%) off on average. Water's own path also runs in such a bath, so a barrier above water's doesn't mean that this etchant slows the step. In our own tests, three new searches in place of the one, with an earlier and less thorough way of following them up, moved 102 barriers by 4 kJ/mol (6%) on average, 13 of them by over 10, and by at most 26. Converging and vibrating the structures again in a triple-zeta basis on every atom moved 21 smaller cases' barriers by 1.2 kJ/mol (1.4%) on average, and by at most 4. The forces leave out the grid's response. Adding it, on a finer grid, moved 34 structures' free energies by 0.3 kJ/mol on average (0.4% of a typical barrier), and by at most 3.", "separate_reactants": {"about": "The zero of every level is the cluster alone at 1 mol/L, and the etchant together with its waters at 1 mol/L, each in the continuum.", "cluster": {"centre": "B2", "centre's_charge": 0.96, "centre's_neighbours": [{"atoms": "B2–F5", "group": "F, which leaves", "length_ang": 1.479, "bond_order": 0.63, "charge": -0.58, "hydrogen_bonds_accepted": 0}, {"atoms": "B2–O1", "group": "OH", "length_ang": 1.46, "bond_order": 0.79, "charge": -0.85, "hydrogen_bonds_accepted": 0, "angle_from_the_leaving_atom": 108}, {"atoms": "B2–O3", "group": "OH", "length_ang": 1.46, "bond_order": 0.79, "charge": -0.85, "hydrogen_bonds_accepted": 0, "angle_from_the_leaving_atom": 109}, {"atoms": "B2–O4", "group": "OH", "length_ang": 1.46, "bond_order": 0.79, "charge": -0.85, "hydrogen_bonds_accepted": 0, "angle_from_the_leaving_atom": 108}], "highest_filled_eV": -10.556, "lowest_empty_eV": 0.784}, "etchant_with_its_waters": {"molecules": "HF + 4 H₂O", "highest_filled_eV": -11.544, "imaginary_modes_counted_as_real_per_cm": ["13i"]}}, "mechanism": "dissociative: the bond breaks before the new group binds", "lowest_path_found": [{"point": "the reactants' complex", "molecules": "BH₄O₃F + F⁻ + 4 H₂O", "free_energy_at_25_C_kJ_per_mol": {"ωB97M-V": 7.1, "PBE0-D3(BJ)": 4.5, "r²SCAN-D4": -3.2, "LC-ωPBE-D3(BJ)": 11.5, "CCSD(T)": 9.6, "ωB97M-V in C-PCM": -3.4}, "energy_without_thermal_terms_by_ωB97M-V_kJ_per_mol": -60.1, "centre": "B2", "centre's_charge": 0.96, "centre's_neighbours": [{"atoms": "B2–F5", "group": "F, which leaves", "length_ang": 1.436, "bond_order": 0.7, "charge": -0.53, "hydrogen_bonds_accepted": 0}, {"atoms": "B2–O1", "group": "OH", "length_ang": 1.431, "bond_order": 0.86, "charge": -0.81, "hydrogen_bonds_accepted": 0, "angle_from_the_leaving_atom": 113}, {"atoms": "B2–O3", "group": "OH", "length_ang": 1.437, "bond_order": 0.83, "charge": -0.79, "hydrogen_bonds_accepted": 1, "angle_from_the_leaving_atom": 112}, {"atoms": "B2–O4", "group": "OH₂", "length_ang": 1.557, "bond_order": 0.59, "charge": -0.66, "hydrogen_bonds_accepted": 0, "angle_from_the_leaving_atom": 102}]}, {"point": "saddle 1", "what": "Between the two ends of its descents, B2–F5 breaks and H16 moves from F7 to O6.", "unstable_mode_per_cm": "248i", "that_mode_mostly_changes": ["B2–F5"], "free_energy_at_25_C_kJ_per_mol": {"ωB97M-V": 34.8, "PBE0-D3(BJ)": 33.1, "r²SCAN-D4": 21.4, "LC-ωPBE-D3(BJ)": 41.4, "CCSD(T)": 43.2, "ωB97M-V in C-PCM": 26.6}, "energy_without_thermal_terms_by_ωB97M-V_kJ_per_mol": -24.7, "centre": "B2", "centre's_charge": 0.94, "centre's_neighbours": [{"atoms": "B2–F5", "group": "F, which leaves", "length_ang": 1.977, "bond_order": 0.26, "charge": -0.62, "hydrogen_bonds_accepted": 2}, {"atoms": "B2–O1", "group": "OH", "length_ang": 1.397, "bond_order": 0.93, "charge": -0.78, "hydrogen_bonds_accepted": 0, "angle_from_the_leaving_atom": 99}, {"atoms": "B2–O3", "group": "OH", "length_ang": 1.397, "bond_order": 0.93, "charge": -0.78, "hydrogen_bonds_accepted": 0, "angle_from_the_leaving_atom": 99}, {"atoms": "B2–O4", "group": "OH", "length_ang": 1.399, "bond_order": 0.91, "charge": -0.76, "hydrogen_bonds_accepted": 1, "angle_from_the_leaving_atom": 100}], "other_changing_bonds": [{"atoms": "O6–H16", "length_ang": 1.276, "bond_order": 0.37}, {"atoms": "F7–H16", "length_ang": 1.089, "bond_order": 0.46}]}, {"point": "intermediate 1", "what": "an intermediate with the bond broken and nothing in its place", "molecules": "BH₃O₃ + HF₂⁻ + 4 H₂O", "free_energy_at_25_C_kJ_per_mol": {"ωB97M-V": -2.3, "PBE0-D3(BJ)": -5.9, "r²SCAN-D4": -12.6, "LC-ωPBE-D3(BJ)": 5.3, "CCSD(T)": 0.4, "ωB97M-V in C-PCM": -9.7}, "energy_without_thermal_terms_by_ωB97M-V_kJ_per_mol": -60.7, "centre": "B2", "centre's_charge": 0.96, "centre's_neighbours": [{"atoms": "B2–F5", "group": "F, which leaves", "length_ang": 4.758, "bond_order": 0, "charge": -0.61, "hydrogen_bonds_accepted": 3}, {"atoms": "B2–O1", "group": "OH", "length_ang": 1.364, "bond_order": 1.03, "charge": -0.78, "hydrogen_bonds_accepted": 0, "angle_from_the_leaving_atom": 87}, {"atoms": "B2–O3", "group": "OH", "length_ang": 1.374, "bond_order": 0.98, "charge": -0.76, "hydrogen_bonds_accepted": 1, "angle_from_the_leaving_atom": 50}, {"atoms": "B2–O4", "group": "OH", "length_ang": 1.38, "bond_order": 0.98, "charge": -0.76, "hydrogen_bonds_accepted": 0, "angle_from_the_leaving_atom": 138}]}, {"point": "saddle 2", "what": "Between the two ends of its descents, H17 moves from O8 to O10 and H21 moves from O10 to F5.", "unstable_mode_per_cm": "849i", "that_mode_mostly_changes": ["O8–H17", "O10–H17"], "free_energy_at_25_C_kJ_per_mol": {"ωB97M-V": 31.3, "PBE0-D3(BJ)": 16.5, "r²SCAN-D4": 5.6, "LC-ωPBE-D3(BJ)": 31.2, "CCSD(T)": 41.3, "ωB97M-V in C-PCM": 23.8}, "energy_without_thermal_terms_by_ωB97M-V_kJ_per_mol": -27.8, "centre": "B2", "centre's_charge": 0.96, "centre's_neighbours": [{"atoms": "B2–F5", "group": "F, which leaves", "length_ang": 3.98, "bond_order": 0, "charge": -0.7, "hydrogen_bonds_accepted": 2}, {"atoms": "B2–O1", "group": "OH", "length_ang": 1.366, "bond_order": 1.03, "charge": -0.78, "hydrogen_bonds_accepted": 0, "angle_from_the_leaving_atom": 77}, {"atoms": "B2–O3", "group": "OH", "length_ang": 1.371, "bond_order": 1.0, "charge": -0.77, "hydrogen_bonds_accepted": 1, "angle_from_the_leaving_atom": 88}, {"atoms": "B2–O4", "group": "OH", "length_ang": 1.382, "bond_order": 0.97, "charge": -0.76, "hydrogen_bonds_accepted": 0, "angle_from_the_leaving_atom": 105}], "other_changing_bonds": [{"atoms": "F5–H21", "length_ang": 1.269, "bond_order": 0.3}, {"atoms": "O8–H17", "length_ang": 1.218, "bond_order": 0.42}, {"atoms": "O10–H17", "length_ang": 1.206, "bond_order": 0.43}, {"atoms": "O10–H21", "length_ang": 1.108, "bond_order": 0.54}]}, {"point": "intermediate 2", "what": "an intermediate with the bond broken and nothing in its place", "molecules": "BH₃O₃ + HF₂⁻ + 4 H₂O", "free_energy_at_25_C_kJ_per_mol": {"ωB97M-V": -3.9, "PBE0-D3(BJ)": -7.7, "r²SCAN-D4": -14.5, "LC-ωPBE-D3(BJ)": 3.7, "CCSD(T)": -0.9, "ωB97M-V in C-PCM": -11.8}, "energy_without_thermal_terms_by_ωB97M-V_kJ_per_mol": -63.7, "centre": "B2", "centre's_charge": 0.96, "centre's_neighbours": [{"atoms": "B2–F5", "group": "FH, which leaves", "length_ang": 4.468, "bond_order": 0, "charge": -0.59, "hydrogen_bonds_accepted": 2}, {"atoms": "B2–O1", "group": "OH", "length_ang": 1.373, "bond_order": 0.98, "charge": -0.76, "hydrogen_bonds_accepted": 1, "angle_from_the_leaving_atom": 82}, {"atoms": "B2–O3", "group": "OH", "length_ang": 1.366, "bond_order": 1.02, "charge": -0.78, "hydrogen_bonds_accepted": 0, "angle_from_the_leaving_atom": 56}, {"atoms": "B2–O4", "group": "OH", "length_ang": 1.379, "bond_order": 0.98, "charge": -0.76, "hydrogen_bonds_accepted": 0, "angle_from_the_leaving_atom": 139}]}, {"point": "saddle 3", "what": "Between the two ends of its descents, B2–O6 forms.", "unstable_mode_per_cm": "227i", "that_mode_mostly_changes": ["B2–O6"], "free_energy_at_25_C_kJ_per_mol": {"ωB97M-V": 30.2, "PBE0-D3(BJ)": 29.8, "r²SCAN-D4": 21.7, "LC-ωPBE-D3(BJ)": 37.5, "CCSD(T)": 36.3, "ωB97M-V in C-PCM": 20.2}, "energy_without_thermal_terms_by_ωB97M-V_kJ_per_mol": -31.3, "centre": "B2", "centre's_charge": 0.92, "centre's_neighbours": [{"atoms": "B2–F5", "group": "FH, which leaves", "length_ang": 4.871, "bond_order": 0, "charge": -0.6, "hydrogen_bonds_accepted": 1}, {"atoms": "B2–O1", "group": "OH", "length_ang": 1.406, "bond_order": 0.91, "charge": -0.78, "hydrogen_bonds_accepted": 0, "angle_from_the_leaving_atom": 119}, {"atoms": "B2–O3", "group": "OH", "length_ang": 1.405, "bond_order": 0.9, "charge": -0.77, "hydrogen_bonds_accepted": 1, "angle_from_the_leaving_atom": 52}, {"atoms": "B2–O4", "group": "OH", "length_ang": 1.406, "bond_order": 0.91, "charge": -0.79, "hydrogen_bonds_accepted": 0, "angle_from_the_leaving_atom": 120}, {"atoms": "B2–O6", "group": "OH₂", "length_ang": 1.941, "bond_order": 0.31, "charge": -0.71, "hydrogen_bonds_accepted": 0, "angle_from_the_leaving_atom": 50}]}, {"point": "the products' complex", "molecules": "BH₅O₄ + HF₂⁻ + 3 H₂O", "free_energy_at_25_C_kJ_per_mol": {"ωB97M-V": 28.9, "PBE0-D3(BJ)": 26.1, "r²SCAN-D4": 19.8, "LC-ωPBE-D3(BJ)": 31.8, "CCSD(T)": 33.1, "ωB97M-V in C-PCM": 23.3}, "energy_without_thermal_terms_by_ωB97M-V_kJ_per_mol": -35.6, "centre": "B2", "centre's_charge": 0.91, "centre's_neighbours": [{"atoms": "B2–F5", "group": "FH, which leaves", "length_ang": 4.651, "bond_order": 0, "charge": -0.6, "hydrogen_bonds_accepted": 1}, {"atoms": "B2–O1", "group": "OH", "length_ang": 1.45, "bond_order": 0.82, "charge": -0.78, "hydrogen_bonds_accepted": 1}, {"atoms": "B2–O3", "group": "OH", "length_ang": 1.436, "bond_order": 0.86, "charge": -0.8, "hydrogen_bonds_accepted": 0}, {"atoms": "B2–O4", "group": "OH", "length_ang": 1.445, "bond_order": 0.82, "charge": -0.76, "hydrogen_bonds_accepted": 1}, {"atoms": "B2–O6", "group": "OH₂", "length_ang": 1.613, "bond_order": 0.53, "charge": -0.65, "hydrogen_bonds_accepted": 0}]}], "barrier": {"at_25_C_kJ_per_mol": {"ωB97M-V": 34.8, "PBE0-D3(BJ)": 37.5, "r²SCAN-D4": 36.1, "LC-ωPBE-D3(BJ)": 41.4, "CCSD(T)": 43.2, "ωB97M-V in C-PCM": 35.1}, "range_over_the_methods_kJ_per_mol": 8.4, "that_range_as_percent_of_ωB97M-V's_barrier": 24, "by_ωB97M-V_it_runs": "from the separate reactants to saddle 1", "its_parts_by_ωB97M-V_kJ_per_mol": {"energy_in_a_vacuum": -127.2, "the_continuum": 102.5, "zero_point_energy": 6.9, "thermal_enthalpy": -1.7, "minus_T_times_entropy": 54.3}, "the_same_rise_by_the_structures'_B3LYP-D4_kJ_per_mol": 28.9, "the_same_rise_in_repeats_kJ_per_mol": {"ωB97M-V/def2-QZVPPD": 36.3, "ωB97M-V by Psi4": 34.9}}, "rates": [{"celsius": 25, "barrier_by_ωB97M-V_kJ_per_mol": 34.8, "log10_of_the_rate_per_second_with_1_mol_per_L_of_etchant": {"ωB97M-V": 6.7, "PBE0-D3(BJ)": 6.2, "r²SCAN-D4": 6.5, "LC-ωPBE-D3(BJ)": 5.5, "CCSD(T)": 5.2, "ωB97M-V in C-PCM": 6.7}, "log10_of_the_dilute_rate_constant_from_the_separate_reactants_by_ωB97M-V_L_per_mol_s": 6.7}, {"celsius": 80, "barrier_by_ωB97M-V_kJ_per_mol": 45.3, "log10_of_the_rate_per_second_with_1_mol_per_L_of_etchant": {"ωB97M-V": 6.2, "PBE0-D3(BJ)": 6.4, "r²SCAN-D4": 7.4, "LC-ωPBE-D3(BJ)": 5.2, "CCSD(T)": 4.9, "ωB97M-V in C-PCM": 7.4}}], "another_path": {"mechanism": "dissociative: the bond breaks before the new group binds", "points": ["the reactants' complex", "saddle 1", "intermediate 1", {"point": "saddle 4", "what": "Between the two ends of its descents, B2–O6 forms and H13 moves from F7 to F5.", "unstable_mode_per_cm": "202i", "that_mode_mostly_changes": ["B2–O6"], "free_energy_at_25_C_kJ_per_mol": {"ωB97M-V": 27.1, "PBE0-D3(BJ)": 28.2, "r²SCAN-D4": 18.6, "LC-ωPBE-D3(BJ)": 36.1, "CCSD(T)": 33.0, "ωB97M-V in C-PCM": 22.1}, "energy_without_thermal_terms_by_ωB97M-V_kJ_per_mol": -34.0, "note": "By ωB97M-V, with the thermal terms, it lies under a neighbouring minimum, and so is no barrier from that side.", "centre": "B2", "centre's_charge": 0.91, "centre's_neighbours": [{"atoms": "B2–F5", "group": "F, which leaves", "length_ang": 3.685, "bond_order": 0, "charge": -0.6, "hydrogen_bonds_accepted": 3}, {"atoms": "B2–O1", "group": "OH", "length_ang": 1.41, "bond_order": 0.91, "charge": -0.82, "hydrogen_bonds_accepted": 0, "angle_from_the_leaving_atom": 90}, {"atoms": "B2–O3", "group": "OH", "length_ang": 1.409, "bond_order": 0.91, "charge": -0.81, "hydrogen_bonds_accepted": 0, "angle_from_the_leaving_atom": 41}, {"atoms": "B2–O4", "group": "OH", "length_ang": 1.414, "bond_order": 0.89, "charge": -0.79, "hydrogen_bonds_accepted": 0, "angle_from_the_leaving_atom": 152}, {"atoms": "B2–O6", "group": "OH₂", "length_ang": 1.89, "bond_order": 0.33, "charge": -0.7, "hydrogen_bonds_accepted": 0, "angle_from_the_leaving_atom": 85}], "other_changing_bonds": [{"atoms": "F5–H13", "length_ang": 1.152, "bond_order": 0.4}, {"atoms": "F7–H13", "length_ang": 1.135, "bond_order": 0.42}]}, "the products' complex"], "barrier_at_25_C_kJ_per_mol": {"ωB97M-V": 34.8, "PBE0-D3(BJ)": 34.1, "r²SCAN-D4": 32.3, "LC-ωPBE-D3(BJ)": 41.4, "CCSD(T)": 43.2, "ωB97M-V in C-PCM": 33.0}}, "a_third_path": {"mechanism": "dissociative: the bond breaks before the new group binds", "points": ["the reactants' complex", {"point": "saddle 5", "what": "Between the two ends of its descents, B2–F5 breaks, H14 moves from O6 to F5 and H16 moves from F7 to O6.", "unstable_mode_per_cm": "238i", "that_mode_mostly_changes": ["B2–F5"], "free_energy_at_25_C_kJ_per_mol": {"ωB97M-V": 37.4, "PBE0-D3(BJ)": 36.8, "r²SCAN-D4": 23.1, "LC-ωPBE-D3(BJ)": 45.1, "CCSD(T)": 47.1, "ωB97M-V in C-PCM": 39.2}, "energy_without_thermal_terms_by_ωB97M-V_kJ_per_mol": -28.0, "centre": "B2", "centre's_charge": 0.92, "centre's_neighbours": [{"atoms": "B2–F5", "group": "F, which leaves", "length_ang": 1.843, "bond_order": 0.32, "charge": -0.58, "hydrogen_bonds_accepted": 2}, {"atoms": "B2–O1", "group": "OH", "length_ang": 1.413, "bond_order": 0.89, "charge": -0.79, "hydrogen_bonds_accepted": 0, "angle_from_the_leaving_atom": 102}, {"atoms": "B2–O3", "group": "OH", "length_ang": 1.409, "bond_order": 0.91, "charge": -0.82, "hydrogen_bonds_accepted": 0, "angle_from_the_leaving_atom": 101}, {"atoms": "B2–O4", "group": "OH", "length_ang": 1.405, "bond_order": 0.91, "charge": -0.81, "hydrogen_bonds_accepted": 0, "angle_from_the_leaving_atom": 101}], "other_changing_bonds": [{"atoms": "F5–H14", "length_ang": 1.482, "bond_order": 0.17}, {"atoms": "O6–H14", "length_ang": 1.024, "bond_order": 0.66}, {"atoms": "O6–H16", "length_ang": 1.104, "bond_order": 0.53}, {"atoms": "F7–H16", "length_ang": 1.275, "bond_order": 0.3}]}, "intermediate 2", "saddle 3", "the products' complex"], "barrier_at_25_C_kJ_per_mol": {"ωB97M-V": 37.4, "PBE0-D3(BJ)": 37.5, "r²SCAN-D4": 36.1, "LC-ωPBE-D3(BJ)": 45.1, "CCSD(T)": 47.1, "ωB97M-V in C-PCM": 42.6}}, "net_reaction": {"about": "That bond's reaction with the neutral reagent, between separate molecules in the continuum with no explicit water, each at 1 mol/L but for water, which is pure. Against eight measured equilibria, ωB97M-V's net reactions are 28 kJ/mol (109%) too favourable for the four in which HF replaces a borate's OH, and 6 (47%) off on average for the rest. Against the NBS tables (Wagman et al., J. Phys. Chem. Ref. Data 11, Suppl. 2, 1982), ωB97M-V in SMD hydrates a lone HF 14 kJ/mol (43%) too weakly, and a water 4 kJ/mol (16%) too strongly, which by itself makes the side with HF too high.", "smiles": "O + O[B-](O)(O)F >> F + O[B-](O)(O)O", "free_energy_at_25_C_kJ_per_mol": {"ωB97M-V": 56.5, "PBE0-D3(BJ)": 55.5, "r²SCAN-D4": 58.1, "LC-ωPBE-D3(BJ)": 56.6, "CCSD(T)": 54.9, "ωB97M-V in C-PCM": 60.0}, "energy_without_thermal_terms_by_ωB97M-V_kJ_per_mol": 64.0}, "starts_in_the_search": 8969, "series": ["B⁻–F, with OH or F on the centre, in which what changes is the number of F groups on the centre", "[B(OH)₃–F]⁻ with each etchant"], "structures_ang": {"the separate cluster": ["O 0.026 0.884 -1.149", "B 0.013 0.022 0.030", "O 0.908 -1.115 -0.163", "O -1.344 -0.437 0.311", "F 0.490 0.807 1.190", "H 0.920 1.207 -1.329", "H 0.916 -1.682 0.620", "H -1.928 0.313 0.489"], "the reactants' complex": ["O -1.661 0.726 -2.351", "B -1.254 1.062 -1.021", "O -1.835 0.126 -0.100", "O 0.301 1.044 -0.957", "F -1.560 2.419 -0.663", "O -1.117 -2.435 -0.638", "F 1.295 1.455 1.254", "O 1.329 -1.344 -1.291", "O 2.598 -0.829 1.118", "O -0.857 0.605 2.467", "H -1.281 1.330 -3.003", "H -1.568 0.308 0.830", "H 0.703 1.275 -0.027", "H -1.436 -1.523 -0.404", "H -1.131 -2.929 0.196", "H 0.681 0.133 -1.186", "H 0.526 -1.871 -1.060", "H 1.850 -1.289 -0.453", "H 2.168 0.061 1.221", "H 3.547 -0.649 1.053", "H -0.013 0.978 2.095", "H -1.284 1.345 2.923"], "saddle 1": ["O -1.081 1.663 1.927", "B -0.543 1.824 0.647", "O 0.092 3.034 0.359", "O -1.189 1.173 -0.410", "F 1.054 0.674 0.833", "O 1.686 -0.107 -1.498", "F 0.280 1.330 -2.740", "O 0.363 -2.446 -1.730", "O 0.335 -1.476 2.104", "O -1.521 -1.570 0.040", "H -1.551 0.823 2.022", "H 0.466 3.448 1.149", "H -0.758 1.328 -1.276", "H 1.484 0.181 -0.549", "H 1.284 -1.014 -1.587", "H 0.955 0.664 -2.205", "H -0.365 -2.211 -1.096", "H 0.802 -3.217 -1.338", "H 0.647 -0.628 1.683", "H 0.010 -1.220 2.980", "H -1.480 -0.608 -0.168", "H -0.969 -1.643 0.853"], "intermediate 1": ["O 2.328 -0.047 0.345", "B 2.003 -0.311 -0.953", "O 0.909 -1.025 -1.377", "O 2.816 0.161 -1.964", "F -2.556 0.042 0.362", "O -0.026 2.709 -0.114", "F -1.366 1.260 1.894", "O 0.543 -0.703 2.250", "O -0.924 -2.078 0.350", "O -1.227 0.853 -1.914", "H 1.667 -0.322 1.034", "H 0.333 -1.427 -0.683", "H -1.968 0.676 1.161", "H -0.388 2.156 -0.840", "H -0.413 2.297 0.683", "H 0.048 -1.388 1.751", "H -0.076 0.058 2.248", "H 3.562 0.679 -1.628", "H -1.649 -1.409 0.317", "H -1.330 -2.938 0.164", "H -0.493 0.207 -1.918", "H -1.792 0.552 -1.170"], "saddle 2": ["O 0.127 0.123 2.439", "B 0.736 1.215 1.889", "O 1.521 1.212 0.766", "O 0.561 2.451 2.482", "F -2.430 0.708 -0.468", "O -0.254 1.893 -1.425", "F 2.145 -0.996 -0.426", "O 0.412 -0.613 -2.197", "O 0.307 -2.164 1.019", "O -1.564 -1.420 -1.062", "H 0.211 -0.727 1.928", "H 1.745 0.325 0.362", "H -0.023 2.411 3.254", "H 0.378 1.859 -0.680", "H -1.100 1.543 -1.041", "H 1.168 -0.797 -1.535", "H -0.583 -1.086 -1.679", "H 0.236 0.364 -2.090", "H -0.456 -2.103 0.412", "H 1.065 -1.837 0.465", "H -2.028 -0.456 -0.776", "H -2.175 -1.905 -1.638"], "intermediate 2": ["O -0.132 -1.196 1.490", "B 1.154 -1.501 1.117", "O 1.563 -1.797 -0.152", "O 2.081 -1.496 2.138", "F 0.043 0.919 -2.471", "O -2.004 1.537 -0.659", "F -0.025 -1.360 -2.246", "O -0.349 1.592 1.609", "O -2.028 -1.255 -0.413", "O 1.643 1.890 -0.387", "H -0.821 -1.266 0.773", "H 0.904 -1.677 -0.876", "H 2.979 -1.684 1.827", "H -1.489 1.677 0.166", "H -1.321 1.447 -1.354", "H 0.017 -0.180 -2.386", "H -0.455 2.021 2.471", "H -0.291 0.627 1.784", "H -2.182 -0.283 -0.473", "H -1.427 -1.430 -1.170", "H 1.011 1.857 0.360", "H 1.127 1.558 -1.148"], "saddle 3": ["O 2.706 -0.636 0.464", "B 1.770 -0.081 -0.427", "O 0.812 -0.968 -0.947", "O 2.237 0.930 -1.284", "F -2.966 -0.323 0.684", "O 0.726 0.996 0.806", "F -1.103 -0.516 2.035", "O -0.067 -2.729 0.983", "O -0.753 2.582 -0.885", "O -1.623 0.121 -1.700", "H 3.377 0.006 0.735", "H 0.562 -1.670 -0.301", "H -2.125 -0.408 1.319", "H 0.189 1.636 0.275", "H 0.065 0.442 1.292", "H -0.445 -1.969 1.489", "H 0.655 -3.067 1.535", "H 1.568 1.204 -1.927", "H -1.163 1.762 -1.264", "H -1.486 3.066 -0.476", "H -0.755 -0.297 -1.483", "H -2.183 -0.082 -0.923"], "the products' complex": ["O 2.278 -1.055 0.344", "B 1.498 -0.126 -0.451", "O 2.217 0.834 -1.242", "O 0.577 -0.838 -1.308", "F -3.053 -0.519 0.421", "O 0.665 0.746 0.620", "F -1.196 -0.551 1.806", "O 0.464 -2.720 1.674", "O -0.692 2.625 -0.642", "O -1.797 0.461 -1.858", "H 2.877 -0.603 0.955", "H 2.848 1.339 -0.712", "H -2.220 -0.539 1.056", "H 0.185 1.517 0.183", "H -0.042 0.222 1.111", "H -0.227 -2.032 1.784", "H 1.191 -2.221 1.239", "H 0.273 -1.656 -0.889", "H -1.214 1.947 -1.148", "H -1.336 3.075 -0.073", "H -0.940 -0.018 -1.738", "H -2.354 0.113 -1.132"], "saddle 4": ["O 1.800 1.482 0.065", "B 0.711 1.604 -0.822", "O -0.606 1.763 -0.347", "O 0.946 2.394 -1.971", "F -1.506 0.170 1.749", "O 0.681 -0.136 -1.560", "F -1.841 -1.774 0.593", "O 1.093 -0.009 2.337", "O 0.938 -2.034 0.409", "O -1.878 -1.031 -2.023", "H 1.583 1.010 0.895", "H -0.833 1.213 0.427", "H -1.697 -0.813 1.178", "H 0.875 -0.814 -0.861", "H -0.239 -0.365 -1.847", "H 0.114 0.092 2.314", "H 1.361 0.095 3.263", "H 1.881 2.389 -2.219", "H -0.033 -2.138 0.473", "H 1.154 -1.455 1.172", "H -2.534 -0.326 -2.137", "H -1.970 -1.315 -1.085"], "saddle 5": ["O -0.530 1.965 2.664", "B -0.466 1.552 1.314", "O 0.035 2.511 0.411", "O -1.536 0.711 0.966", "F 0.938 0.358 1.359", "O 1.711 -0.094 -0.977", "F 0.485 1.579 -2.135", "O 0.177 -2.245 -1.159", "O 0.105 -2.163 1.547", "O -1.601 -0.082 -1.737", "H 0.143 2.631 2.860", "H 0.107 2.202 -0.515", "H -1.558 0.461 0.017", "H 1.468 0.108 -0.003", "H 1.237 -0.959 -1.165", "H 1.183 0.681 -1.560", "H 0.441 -3.099 -1.533", "H 0.100 -2.373 -0.176", "H 0.369 -1.209 1.567", "H -0.792 -2.181 1.912", "H -0.911 0.566 -2.009", "H -1.106 -0.921 -1.648"]}, "run_times": ["search by a learned potential (OrbMol-v2) plus a model of solvation, 2 runs (14 to 22 atoms): 386 to 1,143 s each on 16 vCPUs (AMD EPYC).", "convergence of saddles, with the descents to their ends, by B3LYP-D4 in C-PCM water, in PySCF, 5 runs (22 atoms): 236 to 507 s each on 8 vCPUs (AMD EPYC, Intel Xeon).", "relaxation of the lowest candidates by B3LYP-D4 in C-PCM water, in PySCF, 4 runs (22 atoms): 190 to 360 s each on 8 vCPUs (AMD EPYC, Intel Xeon).", "vibrations by B3LYP-D4 in C-PCM water, in PySCF, 9 runs (22 atoms): 332 to 604 s each on 16 vCPUs (AMD EPYC, Intel Xeon).", "def2-TZVPD single points in PySCF, in four functionals in SMD water, and in ωB97M-V also in C-PCM and a vacuum, 14 runs (2 to 22 atoms): 11 to 600 s each on 4 vCPUs (AMD EPYC, Intel Xeon).", "search by a learned potential (OrbMol-v2) plus a model of solvation, 4 runs (2 to 9 atoms): 10 to 204 s each on 4 vCPUs (AMD EPYC).", "relaxation of the lowest candidates by B3LYP-D4 in C-PCM water, in PySCF, 5 runs (2 to 14 atoms): 12 to 144 s each on 4 vCPUs (AMD EPYC, Intel Xeon).", "vibrations by B3LYP-D4 in C-PCM water, in PySCF, 5 runs (2 to 14 atoms): 7 to 233 s each on 4 vCPUs (AMD EPYC).", "ωB97M-V/def2-QZVPPD single point in SMD water, in PySCF, 9 runs (22 atoms): 188 to 381 s each on 8 vCPUs (AMD EPYC, Intel Xeon).", "ωB97M-V/def2-QZVPPD single point in SMD water, in PySCF, 2 runs (8 to 14 atoms): 41 to 96 s each on 4 vCPUs (AMD EPYC)."]}